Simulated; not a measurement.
{"formula": "Ca2Pd3Pt", "space_group": "R-3m", "property": "relaxed structure and formation energy", "method": {"name": "r²SCAN", "program": "our DFT code", "known_error": "On alloys and other crystals with few anions or none in our tests, it missed measured formation enthalpies by 0.05 eV per atom and volumes by 1.5% on average. Its competing phases and elements may have used any of our builds. Put on one zero, their energies agreed within 0.13 meV per atom in nine of ten, but about one magnetic run in fifty ended in another state."}, "notes": ["A learned potential took the relaxation's first steps, and DFT finished it. No distortion of lower symmetry was looked for, except any that an order of spins or orbitals brings, so the crystal may be unstable against one.", "The values with spin–orbit coupling rest on a further run, with no atom moved. All the others leave it out. In our tests on six compounds, our DFT code and VASP differed by 0.01 eV per atom on average in the coupling's effect on the formation energy.", "The hull is built from a list of measured and predicted phases of these elements, in the same method. Most of those were relaxed by a learned potential and then loosely by DFT, which in a few left the potential's cell as it was.", "In our tests the cohesive energies of 22 transition metals missed by 0.4 eV per atom on average, and a compound carries its elements' errors in proportion.", "The states at the Fermi level are averaged over about 0.1 eV.", "The formation energy is relative to fcc Ca, fcc Pd (ferromagnetic in r²SCAN, unlike the real metal; the moments lower that metal by about 10 meV per Pd atom) and fcc Pt.", "Our list of phases has no other structure of this formula, so none was compared."], "structure": {"cell": {"a": 5.413, "c": 13.291}, "sites": [["Ca", "6c", 0, 0, 0.3742], ["Pd", "9d", 0.5, 0, 0.5], ["Pt", "3a", 0, 0, 0]], "relaxed_in": "r²SCAN", "before_relaxation": {"source": "a guess, made by putting other elements into another crystal's structure, and relaxing or resizing it with learned potentials", "space_group": "R-3m", "cell": {"a": 5.421, "c": 13.378}, "sites": [["Ca", "6c", 0, 0, 0.3741], ["Pd", "9d", 0.5, 0, 0.5], ["Pt", "3a", 0, 0, 0]]}}, "values": {"formation_energy_eV_per_atom": -0.798, "energy_above_hull_meV_per_atom": 0, "cohesive_energy_eV_per_atom": 4.49, "band_gap_eV": 0.0, "states_at_fermi_level_per_eV_per_atom": 0.58, "unenhanced_sommerfeld_coefficient_mJ_per_K2_per_mol_of_atoms": 1.38, "density_g_per_cm3": 8.78, "volume_Å3_per_atom": 18.74, "magnetic_order": "none", "formation_energy_with_spin_orbit_eV_per_atom": -0.786, "band_gap_with_spin_orbit_eV": 0.0, "states_at_fermi_level_with_spin_orbit_per_eV_per_atom": 0.6, "dimensions_of_bonding": 3, "is_polar": false, "nearest_neighbours_Å": {"Pd–Pd": 2.71, "Pd–Pt": 2.71, "Ca–Pd": 3.17}, "neighbours": {"Ca": "9 Pd (3 at 3.17 and 6 at 3.18 Å), 3 Pt at 3.17 Å and 4 Ca (3 at 3.31 and 1 at 3.34 Å)", "Pd": "4 Pd at 2.71 Å, 2 Pt at 2.71 Å and 6 Ca (2 at 3.17 and 4 at 3.18 Å) [icosahedron]", "Pt": "6 Pd at 2.71 Å and 6 Ca at 3.17 Å [icosahedron]"}, "lowest_mixture_of_other_formulas": [{"formula": "CaPd2", "space_group": "Fd-3m", "share_of_atoms": 0.5, "formation_energy_eV_per_atom": -0.716, "structure_is_from": "the Materials Project"}, {"formula": "CaPdPt", "space_group": "Imma", "share_of_atoms": 0.5, "formation_energy_eV_per_atom": -0.879, "structure_is_from": "OQMD"}], "energy_above_that_mixture_meV_per_atom": -1}, "notes_on_the_results": {"notes": ["The relaxed crystal is itself among the listed phases, one built by analogy with a form of Ca₂Ni₃Pt.", "No lower state came from starting with parallel or opposed spins."]}, "run_times": {"relaxation_and_ground_state": ["The learned potential PET-MAD, first guess at the structure, which DFT may not use (6 atoms): 11 s on 4 vCPUs (Intel Xeon).", "Our DFT code, r²SCAN single point, 9 runs: from 6 s (6 atoms, 7×7×7 k-mesh, light settings) to 24 s (12 atoms, 200 k-points, spin-polarised, light settings) on 4 vCPUs (AMD EPYC), summing to 91 s.", "Our DFT code, r²SCAN single point, 2 runs (12 atoms, spin-polarised, light settings): 13 s (200 k-points) and 14 s (216 k-points) on 16 vCPUs (AMD EPYC).", "Our DFT code, r²SCAN relaxation (6 atoms, 7×7×7 k-mesh, 4 steps): 10 s on 4 vCPUs (AMD EPYC).", "Our DFT code, r²SCAN single point with band energies (6 atoms, 432 k-points, bands at 189 k-points): 17 s on 4 vCPUs (AMD EPYC).", "Our DFT code, r²SCAN single point with density of states (6 atoms, 196 k-points, 1,568-point k-mesh for the density of states): 21 s on 4 vCPUs (AMD EPYC).", "Our DFT code, r²SCAN+SOC single point with density of states (6 atoms, 196 k-points, 1,568-point k-mesh for the density of states): 21 s on 16 vCPUs (AMD EPYC).", "Together these used 23 vCPU-minutes."]}}